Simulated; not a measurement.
{"formula": "CsAgBr2", "space_group": "Cmcm", "property": "band gap under pressure", "method": {"name": "r²SCAN+rVV10, from cells of slightly less and more volume with the shape and atoms relaxed, at 0 K", "program": "dft", "known_error": "In our tests of r²SCAN on nine mostly stiff crystals without moments, the gap's dE/d ln V was on average 1.0 eV from the measured one and its dE/dP 7 meV per GPa, though a soft crystal's error per GPa can be many times that."}, "notes": ["The remaining notes are on the crystal's structure and ground state.", "r²SCAN+rVV10 puts Cu's and Ag's filled d levels too high, so such a compound's gap is typically 1 to 2 eV too narrow, and can close."], "caution": "Some of these results are doubtful; see the notes after them.", "structure": {"cell": {"a": 4.55, "b": 19.897, "c": 5.836}, "sites": [["Cs", "4c", 0, 0.0842, 0.25], ["Ag", "4c", 0, 0.2999, 0.25], ["Br", "4c", 0, 0.4324, 0.25], ["Br", "4c", 0, 0.7239, 0.25]], "relaxed_in": "r²SCAN+rVV10", "starting_structure": "a measured one from the Crystallography Open Database"}, "values": {"gap_slope_with_pressure_meV_per_GPa": 21.2, "gap_slope_with_log_volume_eV": -0.47, "least_direct_gap_slope_with_log_volume_eV": -1.54, "hydrostatic_bulk_modulus_GPa": 22.2}, "ground_state": {"method": "r²SCAN+rVV10", "program": "dft", "energy_above_hull_meV_per_atom": 0, "band_gap_eV": 2.52, "magnetic_order": "none"}, "notes_on_the_results": {"notes": ["With 2% less and more volume (steps of 0.02 in ln V), and the shape and atoms relaxed, the pressure changes by +0.47 and −0.42 GPa, which is a bulk modulus of 22.2 GPa. Each 1% of volume changes a by 0.47%, b by 0.21% and c by 0.32%.", "The r²SCAN+rVV10 gap changes by +10 meV when squeezed and by −9 meV when stretched, so dE/d ln V is −0.47 eV and dE/dP is 21.2 meV per GPa.", "The least direct gap changes by +31 meV when squeezed and by −30 meV when stretched, so its dE/d ln V is −1.54 eV and its dE/dP is 69.6 meV per GPa.", "A slope of under 1 eV in the volume is within the method's error, so even its sign is unsure."]}, "run_times": {"this_property": ["r²SCAN+rVV10 relaxation in a fixed cell, 8 runs (8 atoms, 189 k-points): from 9 s (3 steps) to 17 s (4 steps) on 16 vCPUs (AMD EPYC), summing to 97 s.", "r²SCAN+rVV10 single point with band energies, 3 runs (8 atoms, 36 k-points, bands at 35 k-points): 11 to 12 s each on 4 vCPUs (AMD EPYC), summing to 34 s.", "Together these used 28 vCPU-minutes."]}}